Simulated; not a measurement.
{"material": "amorphous Sb₁₆Se₅₀Te₃₄", "nominal_atomic_percent": {"Sb": 16.0, "Se": 50.0, "Te": 34.0}, "how_its_cells_were_made": "A learned potential (a NEP) cooled 6 melts of about 100 atoms (starting temperature 1200 K) at 0.7 K/ps, under 0.3 GPa, and another, PET-MAD, annealed them. VASP, in r²SCAN+rVV10 without spin, then relaxed each glass's atoms and volume at 0 K. The melts were cooled under a load, which was chosen to bring six trial glasses near their measured densities. So fast a quench leaves more disorder than a real glass has, and the composition may really crystallise or unmix.", "cell": "Number 1 of 6. One cell's values scatter about the glass's.", "atoms_in_the_cell": {"Sb": 16, "Se": 50, "Te": 34}, "structure": {"method": "A learned potential's quench, last relaxed in r²SCAN+rVV10 by our DFT code.", "cubic_cell_side_angstrom": 14.719, "positions_angstrom": {"Sb": [[12.56, 9.74, 14.61], [9.23, 1.9, 4.76], [12.47, 13.56, 6.01], [11.02, 10.04, 4.64], [8.3, 4.81, 8.71], [7.41, 12.87, 1.47], [0.66, 7.21, 13.78], [10.89, 0.15, 1.48], [0.46, 1.83, 4.89], [5.99, 11.63, 12.46], [11.2, 8.89, 8.63], [2.99, 12.59, 0.35], [10.87, 1.05, 8.02], [8.82, 12.67, 9.29], [11.87, 5.68, 13.31], [5.91, 4.53, 11.64]], "Se": [[12.52, 10.58, 7.21], [3.05, 3.1, 4.52], [3.78, 1.53, 2.88], [8.19, 9.41, 9.82], [14.14, 9.25, 12.57], [12.51, 1.38, 5.36], [8.37, 0.84, 2.41], [0.91, 4.48, 0.88], [9.11, 0.51, 9.85], [2.88, 7.1, 12.3], [9.91, 9.98, 2.16], [6.22, 9.29, 11.14], [0.42, 13.57, 6.18], [5.88, 14.2, 14.46], [14.17, 4.24, 4.0], [6.42, 2.87, 13.67], [12.71, 7.29, 0.77], [11.9, 12.19, 10.92], [7.13, 10.65, 14.63], [2.54, 14.3, 3.28], [6.8, 2.97, 9.76], [6.7, 2.38, 5.34], [3.37, 10.41, 13.7], [11.05, 7.73, 11.8], [10.27, 9.29, 13.32], [8.15, 5.84, 11.9], [3.95, 1.86, 11.38], [6.33, 9.87, 3.67], [2.15, 11.64, 8.34], [10.72, 2.11, 14.44], [9.47, 14.34, 6.14], [10.09, 3.4, 7.21], [9.28, 4.6, 3.44], [9.67, 12.93, 0.28], [8.87, 11.03, 5.88], [14.22, 5.58, 12.1], [13.12, 7.12, 9.03], [12.96, 13.68, 14.35], [8.47, 12.47, 11.86], [6.03, 7.75, 0.4], [0.63, 9.25, 6.67], [0.97, 2.39, 7.39], [1.7, 5.57, 8.8], [6.21, 13.74, 5.01], [6.23, 12.62, 8.59], [6.23, 14.59, 7.31], [10.24, 7.3, 6.76], [0.59, 11.83, 1.15], [2.1, 14.08, 13.16], [3.54, 6.69, 5.46]], "Te": [[2.41, 8.27, 2.38], [5.58, 4.27, 2.49], [13.32, 3.13, 0.08], [12.77, 3.02, 9.86], [3.28, 8.9, 6.56], [8.66, 6.27, 14.5], [4.51, 5.67, 0.38], [7.4, 0.6, 12.73], [11.68, 14.37, 12.29], [6.84, 4.79, 6.21], [7.23, 7.56, 4.02], [12.86, 5.92, 6.85], [7.93, 8.91, 7.03], [12.24, 12.3, 3.52], [9.7, 7.44, 2.54], [1.83, 3.36, 11.68], [2.42, 2.89, 14.41], [4.7, 9.75, 1.49], [2.9, 10.92, 10.67], [0.76, 12.05, 12.14], [1.17, 10.57, 3.28], [14.36, 7.59, 5.05], [3.25, 14.67, 9.82], [4.08, 12.54, 4.58], [14.17, 11.92, 9.45], [4.02, 5.06, 7.58], [14.13, 1.34, 11.62], [2.12, 7.82, 9.98], [14.6, 14.69, 8.44], [3.57, 1.13, 7.38], [8.18, 3.72, 1.23], [5.63, 6.84, 8.94], [10.5, 3.93, 11.18], [12.26, 3.34, 2.63]]}}, "density": {"method": "The volume that VASP's r²SCAN+rVV10 gave after the learned potential's quench.", "known_error": "It was about 4% under the measured density in 32 chalcogenide glasses and films.", "g_per_cm3": 5.33}, "thermal_conductivity": {"method": "Calculated by the harmonic theory of Allen and Feldman, in r²SCAN+rVV10 without spin, by our plane-wave PAW DFT code. That relaxed the cell's atoms again at its volume, to 0.003 eV/Å, and found its force constants by perturbation theory, at 300 eV and Γ. They were interpolated to 4×4×4 wavevectors. The long-ranged forces of the Born charges are left out in this cell, where the filled and empty levels at that k-point, which may be a defect's, lie within 0.5 eV, and the levels there are smeared by 0.05 eV. A mode's diffusivity sums its couplings to the others by the heat flux, and we gave that sum's delta function a Gaussian's standard deviation of 0.3 meV, which is four spacings of the lower half of the modes. The modes have Bose–Einstein statistics, and the structure is frozen at every temperature. Anharmonicity, the long free paths of sound waves, any electrons' heat and a film's interfaces are left out.", "known_error": "It usually reads low, and it failed its check on changes. For about 35 chalcogenide glasses and films at room temperature, it gave a median of about 0.75 of the measured value, and 0.6 to 1.15 for eight in ten. Most bulk selenides read about 0.7, as did Ge₂Sb₂Te₅, the best-measured film, while one laboratory's films and two Te-rich glasses mostly read high. It followed the changes among bulk Ge–Ga–Se glasses, but among like tellurides it did worse than assuming none. Other temperatures are unchecked, and many such glasses soften or crystallise below 600 K.", "at_300_k_w_per_m_k": 0.148, "along_x_y_and_z_at_300_k_w_per_m_k": [0.146, 0.141, 0.159], "by_temperature_w_per_m_k": {"100 K": 0.138, "150 K": 0.144, "200 K": 0.147, "250 K": 0.148, "300 K": 0.148, "400 K": 0.149, "500 K": 0.149, "600 K": 0.15}}, "run_times": ["r²SCAN+rVV10 relaxation, perturbation theory and Allen–Feldman sums in our DFT code (100 atoms): 1,283 s on 16 vCPUs (AMD EPYC)."]}